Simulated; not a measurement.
{"formula": "AuGe2", "space_group": "Pnnm", "property": "Mössbauer parameters", "of": {"nucleus": "197Au"}, "method": {"name": "r²SCAN", "program": "dft", "known_error": "Those of linear gold(I) were 11 to 38% too small, and those of square-planar gold(III) up to 1.9 mm/s off, most of all where the measured one is near zero."}, "notes": ["Spin–orbit coupling is left out, which can move the gradients at and beside Au. In our tests it moved some heavy elements' by next to nothing, and Bi's in Bi₂Se₃ by over half.", "The line was fitted to shifts from −1.47 to +2.45 mm/s, so one outside that range may be further off."], "values": {"sites": {"Au": {"isomer_shift_mm_per_s": null, "quadrupole_splitting_mm_per_s": 2.27, "Vzz_1e21_V_per_m2": 20.4, "asymmetry": 0.56, "Vzz_axis": "along c"}}}, "structure": {"cell": {"a": 5.201, "b": 6.435, "c": 3.563}, "sites": [["Au", "2a", 0, 0, 0], ["Ge", "4g", 0.1763, 0.3696, 0]], "relaxed_in": "r²SCAN", "starting_structure": "a calculated one from the Alexandria database"}, "ground_state": {"method": "r²SCAN", "program": "dft", "energy_above_hull_meV_per_atom": 83, "magnetic_order": "none"}, "notes_on_the_results": {"notes": ["The parameters are for atoms at rest. Velocities are for the γ ray of 77.3 keV. The splitting has the sign of eQVzz, for the ground level's tabulated quadrupole moment Q of +547 mb (Stone, IAEA, INDC(NDS)-0833, 2021).", "At Au the isomer shift comes out as +4.24 mm/s.", "By Löwdin's projections in the DFT code, Au's d orbitals hold 9.43 electrons, and dxy + dx²−y² − (dxz + dyz)/2 − dz² is −0.03, with z along the axis of Vzz. These counts move charge from anions to cations, so they compare only between sites with like neighbours, and to about 0.03 electron. A positive imbalance makes Vzz more positive, but uneven p orbitals, which aren't counted, often outweigh it.", "The isomer shift is against a source in Pt, from the density at the nucleus by a straight line that is fitted to the measured shifts of 12 sites. It misses those by nearly a fifth of their range, so the shift isn't given as a value."]}, "run_times": {"this_property": ["r²SCAN single point with electric field gradients (6 atoms, 3,168 k-points): 3.2 min on 4 vCPUs (Intel Xeon).", "r²SCAN single point with electric field gradients on a coarser k-mesh as a check (6 atoms, 1,512 k-points): 33 s on 4 vCPUs (Intel Xeon).", "r²SCAN single point (6 atoms, 756 k-points): 22 s on 4 vCPUs (AMD EPYC).", "Together these used 16 vCPU-minutes."]}}